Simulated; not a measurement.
{"formula": "Ta3Ge", "space_group": "P4_2/n", "property": "shifts of the vibrations at Γ with pressure", "method": {"name": "harmonic modes at Γ, from force constants by perturbation theory in r²SCAN, in cells with 2% less and more volume, with the shape and atoms relaxed", "program": "The DFT code, with our own scripts for the modes and their slopes", "known_error": "In our only test on a metal, Sb, the slope was nearly twice the measured one, while in 14 insulators without moments, half of 62 measured slopes, all under 10 cm⁻¹ per GPa, were met within 0.4."}, "notes": ["A Grüneisen parameter is −d ln ν/d ln V, and a slope is that times the frequency over the bulk modulus, both at zero pressure and 0 K.", "In our tests, two codes' Grüneisen parameters differed by up to 0.15 for lines above 170 cm⁻¹, and mostly by up to 0.4 for those from 90 to 150, and none under 90 was compared. For a line near 90 cm⁻¹ that pressure softens fast, they were −5.9 and −4.4.", "In our tests on 20 non-magnetic metals in r²SCAN, 1.5 times the k-points along each axis changed the highest line's Grüneisen parameter by 3% or less in 18, and by 10 and 14% in the other two.", "The k-points can move a metal's low modes far: in our tests a denser mesh raised one by half in one metal, and made a large imaginary one real in another.", "The values leave out spin–orbit coupling."], "caution": "Some of these results are doubtful; see the notes after them.", "values": {"highest_mode_slope_cm-1_per_GPa": 2.2, "highest_mode_gruneisen_parameter": 1.63, "least_gruneisen_parameter_of_modes_from_50_cm-1": 1.1, "modes": [{"frequency_cm-1": 67, "symmetry": "Eu", "allowed_in": "infrared", "gruneisen_parameter": 1.2, "slope_cm-1_per_GPa": 0.4, "kinetic_energy_and_motion": "Ta 88%"}, {"frequency_cm-1": 69, "symmetry": "Ag", "allowed_in": "Raman", "gruneisen_parameter": 1.1, "slope_cm-1_per_GPa": 0.4, "kinetic_energy_and_motion": "Ta 87%"}, {"frequency_cm-1": 72, "symmetry": "Ag", "allowed_in": "Raman", "gruneisen_parameter": 1.7, "slope_cm-1_per_GPa": 0.6, "kinetic_energy_and_motion": "Ta 85%, Ge 15%"}, {"frequency_cm-1": 73, "symmetry": "Eg", "allowed_in": "Raman", "gruneisen_parameter": 1.9, "slope_cm-1_per_GPa": 0.7, "kinetic_energy_and_motion": "Ta 87%"}, {"frequency_cm-1": 77, "symmetry": "Bu", "allowed_in": "neither Raman nor infrared", "gruneisen_parameter": 1.6, "slope_cm-1_per_GPa": 0.6, "kinetic_energy_and_motion": "Ta 91%"}, {"frequency_cm-1": 79, "symmetry": "Eg", "allowed_in": "Raman", "gruneisen_parameter": 1.6, "slope_cm-1_per_GPa": 0.6, "kinetic_energy_and_motion": "Ta 87%"}, {"frequency_cm-1": 84, "symmetry": "Bg", "allowed_in": "Raman", "gruneisen_parameter": 1.5, "slope_cm-1_per_GPa": 0.6, "kinetic_energy_and_motion": "Ta 80%, Ge 20%"}, {"frequency_cm-1": 88, "symmetry": "Ag", "allowed_in": "Raman", "gruneisen_parameter": 1.6, "slope_cm-1_per_GPa": 0.7, "kinetic_energy_and_motion": "Ta 90%"}, {"frequency_cm-1": 89, "symmetry": "Au", "allowed_in": "infrared", "gruneisen_parameter": 1.5, "slope_cm-1_per_GPa": 0.6, "kinetic_energy_and_motion": "Ta 79%, Ge 21%"}, {"frequency_cm-1": 92, "symmetry": "Eu", "allowed_in": "infrared", "gruneisen_parameter": 1.7, "slope_cm-1_per_GPa": 0.7, "kinetic_energy_and_motion": "Ta 95%"}, {"frequency_cm-1": 93, "symmetry": "Bg", "allowed_in": "Raman", "gruneisen_parameter": 1.4, "slope_cm-1_per_GPa": 0.6, "kinetic_energy_and_motion": "Ta 84%, Ge 16%"}, {"frequency_cm-1": 96, "symmetry": "Bu", "allowed_in": "neither Raman nor infrared", "gruneisen_parameter": 1.4, "slope_cm-1_per_GPa": 0.6, "kinetic_energy_and_motion": "Ta 83%, Ge 17%"}, {"frequency_cm-1": 99, "symmetry": "Au", "allowed_in": "infrared", "gruneisen_parameter": 1.6, "slope_cm-1_per_GPa": 0.8, "kinetic_energy_and_motion": "Ta 88%"}, {"frequency_cm-1": 102, "symmetry": "Eg", "allowed_in": "Raman", "gruneisen_parameter": 1.6, "slope_cm-1_per_GPa": 0.8, "kinetic_energy_and_motion": "Ta 99%"}, {"frequency_cm-1": 105, "symmetry": "Eu", "allowed_in": "infrared", "gruneisen_parameter": 1.7, "slope_cm-1_per_GPa": 0.8, "kinetic_energy_and_motion": "Ta 96%"}, {"frequency_cm-1": 108, "symmetry": "Bu", "allowed_in": "neither Raman nor infrared", "gruneisen_parameter": 2.0, "slope_cm-1_per_GPa": 1.1, "kinetic_energy_and_motion": "Ta 94%"}, {"frequency_cm-1": 108, "symmetry": "Au", "allowed_in": "infrared", "gruneisen_parameter": 1.5, "slope_cm-1_per_GPa": 0.8, "kinetic_energy_and_motion": "Ta 96%"}, {"frequency_cm-1": 109, "symmetry": "Bg", "allowed_in": "Raman", "gruneisen_parameter": 1.5, "slope_cm-1_per_GPa": 0.8, "kinetic_energy_and_motion": "Ta 89%"}, {"frequency_cm-1": 116, "symmetry": "Eg", "allowed_in": "Raman", "gruneisen_parameter": 1.6, "slope_cm-1_per_GPa": 0.9, "kinetic_energy_and_motion": "Ta 93%"}, {"frequency_cm-1": 116, "symmetry": "Bu", "allowed_in": "neither Raman nor infrared", "gruneisen_parameter": 1.7, "slope_cm-1_per_GPa": 0.9, "kinetic_energy_and_motion": "Ta 89%"}, {"frequency_cm-1": 117, "symmetry": "Bg", "allowed_in": "Raman", "gruneisen_parameter": 2.2, "slope_cm-1_per_GPa": 1.2, "kinetic_energy_and_motion": "Ta 98%"}, {"frequency_cm-1": 118, "symmetry": "Eu", "allowed_in": "infrared", "gruneisen_parameter": 1.9, "slope_cm-1_per_GPa": 1.0, "kinetic_energy_and_motion": "Ta 90%"}, {"frequency_cm-1": 119, "symmetry": "Bu", "allowed_in": "neither Raman nor infrared", "gruneisen_parameter": 1.6, "slope_cm-1_per_GPa": 0.9, "kinetic_energy_and_motion": "Ta 99%"}, {"frequency_cm-1": 119, "symmetry": "Ag", "allowed_in": "Raman", "gruneisen_parameter": 2.0, "slope_cm-1_per_GPa": 1.1, "kinetic_energy_and_motion": "Ta 93%"}, {"frequency_cm-1": 123, "symmetry": "Au", "allowed_in": "infrared", "gruneisen_parameter": 1.6, "slope_cm-1_per_GPa": 0.9, "kinetic_energy_and_motion": "Ta 99%"}, {"frequency_cm-1": 124, "symmetry": "Eg", "allowed_in": "Raman", "gruneisen_parameter": 1.7, "slope_cm-1_per_GPa": 1.0, "kinetic_energy_and_motion": "Ta 99%"}, {"frequency_cm-1": 126, "symmetry": "Eu", "allowed_in": "infrared", "gruneisen_parameter": 1.7, "slope_cm-1_per_GPa": 1.0, "kinetic_energy_and_motion": "Ta 97%"}, {"frequency_cm-1": 130, "symmetry": "Eg", "allowed_in": "Raman", "gruneisen_parameter": 1.7, "slope_cm-1_per_GPa": 1.0, "kinetic_energy_and_motion": "Ta 88%"}, {"frequency_cm-1": 131, "symmetry": "Bu", "allowed_in": "neither Raman nor infrared", "gruneisen_parameter": 1.7, "slope_cm-1_per_GPa": 1.0, "kinetic_energy_and_motion": "Ta 93%"}, {"frequency_cm-1": 132, "symmetry": "Au", "allowed_in": "infrared", "gruneisen_parameter": 2.0, "slope_cm-1_per_GPa": 1.2, "kinetic_energy_and_motion": "Ta 91%"}, {"frequency_cm-1": 136, "symmetry": "Bg", "allowed_in": "Raman", "gruneisen_parameter": 1.7, "slope_cm-1_per_GPa": 1.1, "kinetic_energy_and_motion": "Ta 99%"}, {"frequency_cm-1": 138, "symmetry": "Eu", "allowed_in": "infrared", "gruneisen_parameter": 1.5, "slope_cm-1_per_GPa": 1.0, "kinetic_energy_and_motion": "Ta 93%"}, {"frequency_cm-1": 142, "symmetry": "Eg", "allowed_in": "Raman", "gruneisen_parameter": 1.6, "slope_cm-1_per_GPa": 1.1, "kinetic_energy_and_motion": "Ta 97%"}, {"frequency_cm-1": 144, "symmetry": "Ag", "allowed_in": "Raman", "gruneisen_parameter": 1.6, "slope_cm-1_per_GPa": 1.1, "kinetic_energy_and_motion": "Ta 98%"}, {"frequency_cm-1": 148, "symmetry": "Bu", "allowed_in": "neither Raman nor infrared", "gruneisen_parameter": 2.0, "slope_cm-1_per_GPa": 1.4, "kinetic_energy_and_motion": "Ta 99%"}, {"frequency_cm-1": 148, "symmetry": "Au", "allowed_in": "infrared", "gruneisen_parameter": 1.7, "slope_cm-1_per_GPa": 1.2, "kinetic_energy_and_motion": "Ta 97%"}, {"frequency_cm-1": 150, "symmetry": "Bg", "allowed_in": "Raman", "gruneisen_parameter": 1.9, "slope_cm-1_per_GPa": 1.3, "kinetic_energy_and_motion": "Ta 99%"}, {"frequency_cm-1": 153, "symmetry": "Ag", "allowed_in": "Raman", "gruneisen_parameter": 1.8, "slope_cm-1_per_GPa": 1.3, "kinetic_energy_and_motion": "Ta 97%"}, {"frequency_cm-1": 154, "symmetry": "Eu", "allowed_in": "infrared", "gruneisen_parameter": 1.9, "slope_cm-1_per_GPa": 1.4, "kinetic_energy_and_motion": "Ta 98%"}, {"frequency_cm-1": 155, "symmetry": "Ag", "allowed_in": "Raman", "gruneisen_parameter": 2.0, "slope_cm-1_per_GPa": 1.4, "kinetic_energy_and_motion": "Ta 96%"}, {"frequency_cm-1": 155, "symmetry": "Eg", "allowed_in": "Raman", "gruneisen_parameter": 1.7, "slope_cm-1_per_GPa": 1.2, "kinetic_energy_and_motion": "Ta 97%"}, {"frequency_cm-1": 157, "symmetry": "Au", "allowed_in": "infrared", "gruneisen_parameter": 1.5, "slope_cm-1_per_GPa": 1.1, "kinetic_energy_and_motion": "Ta 99%"}, {"frequency_cm-1": 159, "symmetry": "Eu", "allowed_in": "infrared", "gruneisen_parameter": 1.7, "slope_cm-1_per_GPa": 1.3, "kinetic_energy_and_motion": "Ta 97%"}, {"frequency_cm-1": 160, "symmetry": "Bg", "allowed_in": "Raman", "gruneisen_parameter": 1.5, "slope_cm-1_per_GPa": 1.2, "kinetic_energy_and_motion": "Ta 98%"}, {"frequency_cm-1": 162, "symmetry": "Ag", "allowed_in": "Raman", "gruneisen_parameter": 1.5, "slope_cm-1_per_GPa": 1.2, "kinetic_energy_and_motion": "Ta 90%"}, {"frequency_cm-1": 164, "symmetry": "Bu", "allowed_in": "neither Raman nor infrared", "gruneisen_parameter": 1.8, "slope_cm-1_per_GPa": 1.4, "kinetic_energy_and_motion": "Ta 97%"}, {"frequency_cm-1": 171, "symmetry": "Bg", "allowed_in": "Raman", "gruneisen_parameter": 1.8, "slope_cm-1_per_GPa": 1.4, "kinetic_energy_and_motion": "Ta 98%"}, {"frequency_cm-1": 174, "symmetry": "Au", "allowed_in": "infrared", "gruneisen_parameter": 1.8, "slope_cm-1_per_GPa": 1.5, "kinetic_energy_and_motion": "Ta 99%"}, {"frequency_cm-1": 176, "symmetry": "Eg", "allowed_in": "Raman", "gruneisen_parameter": 1.7, "slope_cm-1_per_GPa": 1.4, "kinetic_energy_and_motion": "Ta 90%"}, {"frequency_cm-1": 176, "symmetry": "Ag", "allowed_in": "Raman", "gruneisen_parameter": 1.71, "slope_cm-1_per_GPa": 1.4, "kinetic_energy_and_motion": "Ta 98%"}, {"frequency_cm-1": 178, "symmetry": "Bu", "allowed_in": "neither Raman nor infrared", "gruneisen_parameter": 1.67, "slope_cm-1_per_GPa": 1.4, "kinetic_energy_and_motion": "Ta 99%"}, {"frequency_cm-1": 185, "symmetry": "Bg", "allowed_in": "Raman", "gruneisen_parameter": 1.56, "slope_cm-1_per_GPa": 1.4, "kinetic_energy_and_motion": "Ta 97%"}, {"frequency_cm-1": 233, "symmetry": "Eg", "allowed_in": "Raman", "gruneisen_parameter": 1.69, "slope_cm-1_per_GPa": 1.9, "kinetic_energy_and_motion": "Ge 77%, Ta 23%; stretches Ta–Ge"}, {"frequency_cm-1": 234, "symmetry": "Bg", "allowed_in": "Raman", "gruneisen_parameter": 1.69, "slope_cm-1_per_GPa": 1.9, "kinetic_energy_and_motion": "Ge 81%, Ta 19%; stretches Ta–Ge"}, {"frequency_cm-1": 235, "symmetry": "Bu", "allowed_in": "neither Raman nor infrared", "gruneisen_parameter": 1.68, "slope_cm-1_per_GPa": 1.9, "kinetic_energy_and_motion": "Ge 78%, Ta 22%; stretches Ta–Ge"}, {"frequency_cm-1": 237, "symmetry": "Eu", "allowed_in": "infrared", "gruneisen_parameter": 1.7, "slope_cm-1_per_GPa": 1.9, "kinetic_energy_and_motion": "Ge 78%, Ta 22%; stretches Ta–Ge"}, {"frequency_cm-1": 246, "symmetry": "Au", "allowed_in": "infrared", "gruneisen_parameter": 1.73, "slope_cm-1_per_GPa": 2.0, "kinetic_energy_and_motion": "Ge 73%, Ta 27%; stretches Ta–Ge"}, {"frequency_cm-1": 248, "symmetry": "Ag", "allowed_in": "Raman", "gruneisen_parameter": 1.73, "slope_cm-1_per_GPa": 2.0, "kinetic_energy_and_motion": "Ge 67%, Ta 33%; stretches Ta–Ge"}, {"frequency_cm-1": 265, "symmetry": "Au", "allowed_in": "infrared", "gruneisen_parameter": 1.6, "slope_cm-1_per_GPa": 2.0, "kinetic_energy_and_motion": "Ge 84%, Ta 16%; stretches Ta–Ge"}, {"frequency_cm-1": 266, "symmetry": "Ag", "allowed_in": "Raman", "gruneisen_parameter": 1.62, "slope_cm-1_per_GPa": 2.0, "kinetic_energy_and_motion": "Ge 90%; stretches Ta–Ge"}, {"frequency_cm-1": 270, "symmetry": "Bg", "allowed_in": "Raman", "gruneisen_parameter": 1.58, "slope_cm-1_per_GPa": 2.0, "kinetic_energy_and_motion": "Ge 82%, Ta 18%; stretches Ta–Ge"}, {"frequency_cm-1": 271, "symmetry": "Bu", "allowed_in": "neither Raman nor infrared", "gruneisen_parameter": 1.66, "slope_cm-1_per_GPa": 2.1, "kinetic_energy_and_motion": "Ge 87%; stretches Ta–Ge"}, {"frequency_cm-1": 273, "symmetry": "Eu", "allowed_in": "infrared", "gruneisen_parameter": 1.59, "slope_cm-1_per_GPa": 2.0, "kinetic_energy_and_motion": "Ge 82%, Ta 18%; stretches Ta–Ge"}, {"frequency_cm-1": 273, "symmetry": "Eg", "allowed_in": "Raman", "gruneisen_parameter": 1.63, "slope_cm-1_per_GPa": 2.1, "kinetic_energy_and_motion": "Ge 81%, Ta 19%; stretches Ta–Ge"}, {"frequency_cm-1": 276, "symmetry": "Eu", "allowed_in": "infrared", "gruneisen_parameter": 1.66, "slope_cm-1_per_GPa": 2.1, "kinetic_energy_and_motion": "Ge 82%, Ta 18%; stretches Ta–Ge"}, {"frequency_cm-1": 279, "symmetry": "Bg", "allowed_in": "Raman", "gruneisen_parameter": 1.64, "slope_cm-1_per_GPa": 2.2, "kinetic_energy_and_motion": "Ge 81%, Ta 19%; stretches Ta–Ge"}, {"frequency_cm-1": 280, "symmetry": "Eg", "allowed_in": "Raman", "gruneisen_parameter": 1.63, "slope_cm-1_per_GPa": 2.1, "kinetic_energy_and_motion": "Ge 78%, Ta 22%; stretches Ta–Ge"}, {"frequency_cm-1": 280, "symmetry": "Bu", "allowed_in": "neither Raman nor infrared", "gruneisen_parameter": 1.62, "slope_cm-1_per_GPa": 2.1, "kinetic_energy_and_motion": "Ge 81%, Ta 19%; stretches Ta–Ge"}, {"frequency_cm-1": 281, "symmetry": "Au", "allowed_in": "infrared", "gruneisen_parameter": 1.66, "slope_cm-1_per_GPa": 2.2, "kinetic_energy_and_motion": "Ge 78%, Ta 22%; stretches Ta–Ge"}, {"frequency_cm-1": 284, "symmetry": "Ag", "allowed_in": "Raman", "gruneisen_parameter": 1.63, "slope_cm-1_per_GPa": 2.2, "kinetic_energy_and_motion": "Ge 78%, Ta 22%; stretches Ta–Ge"}], "bulk_modulus_GPa": 212, "percent_change_of_axes_for_1_percent_of_volume": {"a": 0.32, "c": 0.37}}, "structure": {"origin_choice": 2, "cell": {"a": 10.254, "c": 5.249}, "sites": [["Ta", "8g", 0.0375, 0.562, 0.2349], ["Ta", "8g", 0.1007, 0.2323, 0.03], ["Ta", "8g", 0.151, 0.6647, 0.7169], ["Ge", "8g", 0.0463, 0.2213, 0.5336]], "relaxed_in": "r²SCAN", "starting_structure": "a calculated one from the Materials Project"}, "ground_state": {"method": "r²SCAN", "program": "dft", "energy_above_hull_meV_per_atom": 0, "magnetic_order": "none"}, "notes_on_the_results": {"notes": ["If it's really a metal, free electrons largely hide the infrared lines.", "A separate calculation of its harmonic spectrum, by frozen waves, found no imaginary mode at its own wavevectors.", "The remaining notes are on the crystal's structure and ground state.", "Only estimates put some other structures of this formula higher, so one may still be lower. They rest partly on a stored DFT result in the DFT code's r²SCAN+rVV10, shifted by a fit to the scale of the DFT code's r²SCAN, and partly on a structure that a learned potential relaxed, and DFT didn't."]}, "run_times": {"this_property": ["r²SCAN relaxation in a fixed cell, 5 runs (32 atoms, 160 k-points): from 55 s (5 steps) to 2.9 min (4 steps) on 16 vCPUs, summing to 7.8 min.", "r²SCAN DFPT Γ-point phonons with their ground state, 3 runs (32 atoms, 160 k-points): 2.6 to 5.0 h each on 16 vCPUs (Intel Xeon), summing to 12 h.", "Together these used 190 vCPU-hours."]}}